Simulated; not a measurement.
{"property": "capture of carriers at a defect's level", "host": "bixbyite In₂O₃", "formula": "In2O3", "space_group": "Ia-3", "defect": "Zn on a site of In next to Zn on a site of In", "symbol": "Zn_In–Zn_In", "level": "(0/-1)", "lies_on": "site 1 of In's 2 kinds (6 O at a mean 2.18 Å in the crystal) and site 2 of In's 2 kinds (6 O at a mean 2.19 Å in the crystal)", "method": "Every value is calculated by DFT, and not measured, in our plane-wave PAW DFT code. Each is under its method's name: the screened hybrid HSE06; DD-r²SCAN, which is r²SCAN with a share of 1/ε∞ = 0.232 of unscreened exact exchange; the middle-range hybrid HISS; or plain r²SCAN, whose gap is too narrow. The cell has 160 sites, on r²SCAN's lattice, with one mean-value k-point and smooth cutoffs centred on 510 eV (HSE06 and HISS) and 540 eV (DD-r²SCAN and r²SCAN). Each charge's start came from a search of many sites, shapes and spins in r²SCAN and HSE06, on an earlier build. HSE06 relaxed those starts. To find two states that a downhill path joins, one charge's structure is then given the other charge and relaxed. Each method relaxed both states at those spins, and followed each along the line through the minima, with closed shells kept unpolarised. Lower electronic states were searched for at both minima's structures, and not at the other points. The points take a looser SCF tolerance than the default, which moved a test's energy by under 0.2 meV. Where the carrier leaves its orbital on the defect, the difference of the two curves is extended as a straight line. Levels have Kumagai and Oba's correction (Phys. Rev. B 89, 195205), and count from that method's own band edges. The ions beyond the cell are added, as a second vibration that a point charge displaces, to the relaxation energies, Huang–Rhys factors, light, barriers and cross-sections. Cross-sections follow Alkauskas, Yan and Van de Walle (Phys. Rev. B 90, 075202), on each method's anharmonic curves. All take HSE06's electron–phonon coupling with the bands within 26 meV of the edge, uncorrected for the cell's charge, and a point charge's Sommerfeld factor at HSE06's harmonic mean mass. That analysis is by our own code. There is no spin–orbit coupling, dispersion term, vibrational entropy or narrowing of the gap by vibrations.", "lab_check": {"result": "This kind missed most of the marks that were set before it was compared with measurements. Only its levels passed. The figures are HSE06's, mostly for Si, Ge and GaN, and no gate oxide or silicon nitride was checked.", "levels": "Passed in HSE06 and DD-r²SCAN, and missed in the other two. 55 of 57 were found, and missed by 0.13 eV on average (10% of the gap), and by up to 0.67. DD-r²SCAN's missed by 0.13, HISS's by 0.18 and r²SCAN's by 0.28. Differences within a host missed by 0.14 eV, which is 90% of their mean size, though those over 0.2 eV had the right sign in 93% of pairs. The only three in oxides (Ga₂O₃ and ZnO) were all about 0.4 eV too shallow (34 to 71% of their depth). HSE06's gaps of GaN and AlN are 8% too narrow, and the other hybrids' 5 to 16% too wide. Oxides' gaps may be further off.", "relaxation_energies": "Missed. 20 were too large by 0.17 eV on average (53% of the measured mean), as an offset and not a factor, and the other hybrids' were larger still. In GaN about 0.07 eV of that comes from how the measured ones are defined. Changes within a host were good to 28%, and those over 0.1 eV had the right sign in 96% of pairs. Ten phonon energies were 37% too low, largely as they leave out the ions beyond the cell.", "light": "Missed. All 16 energies were too low, by 0.45 eV on average (17%; DD-r²SCAN's missed by 12% and HISS's by 11%) and by up to 1.3 in ZnO, though changes over 0.2 eV within a host all had the right sign. Ten widths in GaN were within 11% on average, but their order was unreliable.", "cross_sections": "Missed badly. 30 of 44 got a value. The 16 that release under three times their relaxation energy were off by a median factor of 10, and by up to 10⁵. The other 14 were off by a median factor of about 6,000, and by up to 10¹⁰ or more, nearly all too low, as were all 7 at attractive centres.", "barriers": "Missed. The cross-sections' own had a value for only 11, which missed by 0.02 eV on average, or as much as their size. Of the 16 classical barriers on the curves, 8 were under 0.1 eV, and the rest were 0.12 to 2.3 eV. So a high barrier or a small cross-section here doesn't show that the real capture is slow."}, "known_error": "A random sample, of 69 levels of 25 defects, was repeated in HSE06 in a cell about twice as large, at one k-point. In gaps over 2 eV the levels moved by 0.3% of the gap on average, the relaxation energies by 1.5% of their mean and the barriers by 5% of theirs. In narrower gaps those were 1.3%, 7% and 27%, the last mostly in a few cases. Cross-sections typically moved under twofold, but at worst by over 10⁵ (in Ge). By the later, fuller set of those repeats, about one in nine distances between the minima, and one in seven Huang–Rhys factors, moved by 10% or more. Searching 26 crossings in all coordinates changed their barriers by about 20% of their mean, and lowered 5 by over 0.1 eV. In a small cell, VASP's HSE06 repeated 172 sums of the two relaxation energies to 0.3% of their mean in the wider gaps, and to 0.5% in the narrower. In one more it ended in another electronic state, and was 55% higher. A barrier that rests on an extended curve is rough. Searching 61 defects again, with three times the random moves, found a lower state at 7 of their 183 stable charges (4%).", "definitions": "Q is the mass-weighted distance along the straight line from the higher charge's minimum (x = 0) to the lower's (x = 1). A charge's relaxation energy is its energy at the other's structure above its own minimum. Its phonon energy is from the cell's curvature along Q about that minimum, and its Huang–Rhys factor counts the phonons in its relaxation. A barrier on the curves is the least classical energy at which the two states meet, with the carrier at its band's edge. Tunnelling or a crossing off the line can make a real activation energy far lower, and a repulsive centre's field adds to it. Marcus's is (released − λ)²/4λ, for the mean relaxation energy λ, where the two are within twofold. A capture is inverted if it releases more than the final charge's relaxation energy. Light's energies are vertical ones, between the level and that band's edge. They're given where they lie in the gap and both charges keep the carrier on the defect, and don't show that it glows. A width is at half height, for a Gaussian. It takes one vibration along the line for all those in the cell, and so is narrower than they would give wherever soft and stiff ones both take part. A cross-section is for direct capture by many phonons alone, into one final structure, and is the coefficient over √(3kT/m), with the density-of-states mass. It leaves out capture through excited or hydrogen-like states, other vibrations, Auger capture and light, so a real one can be far larger. The carrier is taken to be in its band, though many oxides trap holes by themselves. A host's atom between the sites, with an empty site beside it, has sometimes just swung aside by about 1 Å, with its bonds whole. A small v is a vacancy.", "notes_with_values_in_HSE06_unless_they_name_another_method": ["In this host HSE06 traps a hole with no defect, about 0.12 eV from its band's edge. So a defect binds one only by as much as its level is deeper than that.", "Some of these results are doubtful; see the notes after them."], "band_gap_eV": {"HSE06": 2.6, "DD-r²SCAN": 3.52, "HISS": 3.55, "r²SCAN": 1.67}, "level_above_valence_band_eV": {"HSE06": 0.02, "DD-r²SCAN": 0.12, "HISS": -0.3, "r²SCAN": 0.23}, "distance_between_the_minima_u½Å": {"HSE06": 2.83, "DD-r²SCAN": 3.26, "HISS": 3.38, "r²SCAN": 0.87}, "longest_move_of_an_atom_Å": {"HSE06": 0.31, "DD-r²SCAN": 0.34, "HISS": 0.25, "r²SCAN": 0.08}, "part_of_each_relaxation_energy_from_ions_beyond_the_cell_eV": 0.22, "states": [{"charge": 0, "net_spin_μB": 0, "structure_in_HSE06": "One Zn lies on a 6-fold site of In, with 6 O at 1.99 to 2.31 Å. One Zn lies on a 6-fold site of In, with 6 O at 2.08 to 2.16 Å. Those two atoms are 3.81 Å apart.", "relaxation_energy_eV": {"HSE06": 0.52, "DD-r²SCAN": 0.64, "HISS": 0.63, "r²SCAN": 0.29}, "phonon_energy_meV": {"HSE06": 23, "DD-r²SCAN": 23, "HISS": 20, "r²SCAN": 29}, "Huang_Rhys_factor": {"HSE06": 16.0, "DD-r²SCAN": 22.0, "HISS": 23.0, "r²SCAN": 5.5}}, {"charge": -1, "net_spin_μB": 1, "structure_in_HSE06": "One Zn lies on a 6-fold site of In, with 6 O at 2.07 to 2.26 Å. One Zn lies on a 6-fold site of In, with 6 O at 2.05 to 2.59 Å. Those two atoms are 4.11 Å apart.", "relaxation_energy_eV": {"HSE06": 0.5, "DD-r²SCAN": 0.69, "HISS": 0.99, "r²SCAN": 0.32}, "phonon_energy_meV": {"HSE06": 20, "DD-r²SCAN": 22, "HISS": 25, "r²SCAN": 33}, "Huang_Rhys_factor": {"HSE06": 17.0, "DD-r²SCAN": 24.0, "HISS": 34.0, "r²SCAN": 6.2}}], "electron_capture": {"reaction": "Zn_In–Zn_In(0) + e⁻ → Zn_In–Zn_In(-1)", "centre": "neutral", "energy_released_eV": {"HSE06": 2.58, "DD-r²SCAN": 3.4, "HISS": 3.84, "r²SCAN": 1.43}, "barrier_on_the_curves_eV": {"HSE06": "over 2.5", "DD-r²SCAN": "over 2.5", "HISS": "over 2.5"}, "Marcus's_barrier_eV": {"HSE06": 2.1, "DD-r²SCAN": "over 2.5", "HISS": "over 2.5", "r²SCAN": 1.04}, "emitted_light_eV": {"HSE06": 2.08, "DD-r²SCAN": 2.72, "HISS": 2.86, "r²SCAN": 1.11}, "its_width_at_0_K_eV": {"HSE06": 0.32, "DD-r²SCAN": 0.33, "HISS": 0.4, "r²SCAN": 0.33}, "doubts_on_the_cross_section": "In HSE06 the capture releases over three times its relaxation energy, where one vibration gives far too little, and other routes usually take over.", "direct_multiphonon_cross_section_at_300_K_cm²": {"HSE06": "under 1e-24", "DD-r²SCAN": "under 1e-24", "HISS": "under 1e-24"}, "in_HSE06": {"coupling_eV_per_u½Å": 0.019, "coupling_taken_at": "Zn_In–Zn_In(0)", "Sommerfeld_factor_at_300_K": 1.0}}, "hole_capture": {"reaction": "Zn_In–Zn_In(-1) + h⁺ → Zn_In–Zn_In(0)", "centre": "attractive", "energy_released_eV": {"HSE06": 0.02, "DD-r²SCAN": 0.12, "HISS": -0.3, "r²SCAN": 0.23}, "barrier_on_the_curves_eV": {"r²SCAN": 0.0}, "Marcus's_barrier_eV": {"HSE06": 0.12, "DD-r²SCAN": 0.11, "HISS": 0.38, "r²SCAN": 0.0}, "absorbed_light_that_frees_the_carrier_eV": {"HSE06": 0.52, "DD-r²SCAN": 0.8, "HISS": 0.69, "r²SCAN": 0.56}, "doubts_on_the_cross_section": "An attractive centre often captures much faster through its hydrogen-like states.", "direct_multiphonon_cross_section_at_300_K_cm²": {"HSE06": 3.8e-16, "DD-r²SCAN": 6.7e-16, "HISS": 9.8e-21}, "its_range_among_the_hybrids_in_decades": 4.8, "in_HSE06": {"coupling_eV_per_u½Å": 0.0077, "coupling_taken_at": "Zn_In–Zn_In(0)", "Sommerfeld_factor_at_300_K": 33.0, "coefficient_at_300_K_cm³_per_s": 2e-09, "cross_section_cm²": {"150 K": 3e-17, "450 K": 9.6e-16}, "its_activation_energy_near_300_K_eV": 0.07}}, "agreement_between_methods": {"the_level_lies": {"in the gap's lower half": "HSE06, DD-r²SCAN and r²SCAN", "outside the gap": "HISS"}, "the_lower_barrier_on_the_curves_is": {"the hole's": "HSE06, DD-r²SCAN, HISS and r²SCAN"}, "the_electron's_capture_is": {"inverted": "HSE06, DD-r²SCAN, HISS and r²SCAN"}, "the_hole's_capture_is": {"not inverted": "HSE06, DD-r²SCAN, HISS and r²SCAN"}, "range_of_λ_among_the_hybrids_as_percent_of_its_mean": 45}, "atoms_in_HSE06": {"orbital_that_takes_the_carrier": "By Löwdin's projections at x = 0.5 and one k-point, which can make like atoms differ, it has 29% on O2 (mostly p), 12% on O4 (mostly p), 9% on O1 (mostly p) and 6% on O5 (mostly p), and 5% on the half of the atoms that is furthest from the defect.", "bonds_and_near_distances_that_change_most_Å_from_0_to_-1": ["O2–Zn2 2.139 → 2.585", "O4–Zn1 2.096 → 2.257", "O2–O4 2.67 → 2.53", "O11–Zn1 2.311 → 2.217", "In2–O1 2.278 → 2.186", "O1–Zn1 1.988 → 2.070", "In1–O2 2.324 → 2.248"], "columns": "atom | place at x = 0, in Å from the defect's middle | move to x = 1, in Å | moments at x = 0 and 1, in μB | Bader charges likewise", "nearest_atoms": ["Zn1 | 0.00 -1.27 1.42 | 0.05 -0.11 0.09 | 0.00 0.01 | 1.44 1.39", "Zn2 | 0.00 1.27 -1.42 | 0.00 0.13 -0.10 | 0.00 0.01 | 1.42 1.37", "O1 | 0.85 -2.35 -0.01 | 0.08 -0.06 -0.04 | 0.00 0.00 | -1.17 -1.31", "O2 | -0.85 -0.14 -0.06 | -0.20 -0.19 0.15 | 0.00 0.71 | -1.01 -0.87", "O3 | 0.90 2.62 -2.73 | 0.06 0.08 -0.05 | 0.00 0.00 | -1.25 -1.31", "O4 | -1.38 -0.17 2.55 | -0.10 0.07 0.03 | 0.00 0.17 | -1.19 -1.23", "O5 | 1.31 -2.42 2.64 | 0.08 -0.08 0.07 | 0.00 0.00 | -1.22 -1.31", "O6 | 1.31 2.21 -0.02 | -0.01 0.00 -0.01 | 0.00 0.00 | -1.28 -1.30", "O7 | -1.38 0.30 -2.74 | 0.00 0.01 0.04 | 0.00 0.04 | -1.25 -1.29", "O8 | 1.37 -0.09 -2.37 | -0.01 0.03 0.01 | 0.00 0.01 | -1.28 -1.31", "O9 | -1.43 2.55 -0.46 | 0.00 -0.01 -0.01 | 0.00 0.00 | -1.25 -1.30", "O10 | 1.33 0.30 2.25 | -0.02 -0.03 0.00 | 0.00 0.00 | -1.29 -1.31", "O11 | -1.41 -2.90 2.26 | 0.02 0.01 0.01 | 0.00 0.00 | -1.30 -1.31", "In1 | -2.56 -0.94 -1.40 | -0.04 -0.01 0.00 | 0.00 0.01 | 1.97 1.97", "In2 | 2.49 -1.60 -1.40 | -0.02 -0.01 0.01 | 0.00 0.00 | 1.97 1.96"]}, "curves_in_HSE06": {"columns": "x | Q in u½Å | the cell's energy in eV above its own minimum, of Zn_In–Zn_In(0) | of Zn_In–Zn_In(-1). Brackets mark a point that the curve leaves out, as one charge's electrons are changing their state there or before it, and a dash one that wasn't obtained.", "points": ["-1.35 | -3.83 | 2.700 | 3.688", "-1.12 | -3.16 | 1.483 | 2.335", "-0.83 | -2.36 | 0.655 | 1.352", "-0.58 | -1.64 | 0.264 | 0.830", "0.00 | 0.00 | 0.000 | 0.279", "0.25 | 0.71 | 0.028 | 0.174", "0.50 | 1.41 | 0.095 | 0.087", "0.75 | 2.12 | 0.187 | 0.024", "1.00 | 2.83 | 0.297 | 0.000", "1.62 | 4.58 | 0.662 | 0.165", "2.17 | 6.13 | (1.145) | 0.612", "2.75 | 7.77 | (1.892) | 1.404", "3.35 | 9.49 | – | 2.599"]}, "host_crystal": {"primitive_cell_Å": ["5.0785 5.0785 5.0785", "5.0785 -5.0785 -5.0785", "-5.0785 5.0785 -5.0785"], "supercell_matrix": [[-1, 1, 0], [-1, -1, -2], [-1, -2, -1]], "nearest_image_Å": 14.4, "means_over_directions_in_r²SCAN": {"optical_permittivity": 4.31, "static_permittivity": 10.5, "mean_longitudinal_optical_phonon_meV": 70}, "masses_of_one_band_and_valley_in_HSE06": {"electron": {"density_of_states": 0.22, "harmonic_mean": 0.22}, "hole": {"density_of_states": 5.0, "harmonic_mean": 4.4}}}, "notes_on_the_results": {"notes_with_values_in_HSE06_unless_they_name_another_method": ["This Zn_In–Zn_In(0) lies 1.98 eV above the lowest that was found at that charge, which lies on site 2 of In's 2 kinds (6 O at a mean 2.19 Å in the crystal) and site 2 of In's 2 kinds (6 O at a mean 2.19 Å in the crystal). The level between the two charges' lowest states, which needs a change of site, is at 2.00 eV from the valence band's edge.", "At its own structure Zn_In–Zn_In(0) has a lower electronic state than the one whose values are given: by 0.32 eV in HSE06 (net spin 2 μB), 0.58 eV in DD-r²SCAN (net spin 2 μB), 0.85 eV in HISS (net spin 2 μB) and 0.10 eV in r²SCAN (net spin 2 μB).", "At the other charge's structure Zn_In–Zn_In(0) has a lower electronic state than the one whose values are given: by 0.64 eV in HSE06 (net spin 2 μB), 0.98 eV in DD-r²SCAN (net spin 2 μB), 1.11 eV in HISS (net spin 2 μB) and 0.14 eV in r²SCAN (net spin 2 μB).", "Zn_In–Zn_In(-1) is never the lowest charge (a negative U), by at least 0.30 eV: 0 and -2 are equal at 1.70 eV from the valence band's edge, though their lowest states and its own aren't all on one kind of site.", "In HISS the level lies outside the gap, so one of the two charges would give up its carrier to a band.", "In r²SCAN an atom ended over 0.25 Å from its start, so the values are for another structure than HSE06's.", "With no defect, this host traps two holes in HSE06 as an O–O bond, and this level is little deeper than that, if at all. "]}, "run_times": ["HSE06 relaxation and search for lower electronic states in our DFT code, 4 runs (160 atoms): 27 to 117 s each on one H100.", "HSE06 in our DFT code: both charges' relaxations, the points of both curves, and the searches for lower electronic states (160 atoms): 437 s on one H100.", "HSE06 relaxation of the perfect supercell, and band edges in the primitive cell, in our DFT code (160 atoms): 18 s on one H200.", "HSE06 electron–phonon couplings with the band edges in our DFT code (160 atoms): 122 s on one H100.", "DD-r²SCAN in our DFT code: both charges' relaxations, the points of both curves, and the searches for lower electronic states (160 atoms): 590 s on one H100.", "DD-r²SCAN relaxation of the perfect supercell, and band edges in the primitive cell, in our DFT code (160 atoms): 17 s on one H100.", "HISS in our DFT code: both charges' relaxations, the points of both curves, and the searches for lower electronic states (160 atoms): 497 s on one H100.", "HISS relaxation of the perfect supercell, and band edges in the primitive cell, in our DFT code (160 atoms): 38 s on one H200.", "r²SCAN in our DFT code: both charges' relaxations, the points of both curves, and the searches for lower electronic states (160 atoms): 1,626 s on 32 vCPUs (AMD EPYC 9755).", "r²SCAN relaxation of the perfect supercell, and band edges in the primitive cell, in our DFT code (160 atoms): 28 s on 32 vCPUs (AMD EPYC)."]}